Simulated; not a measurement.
{"material": "amorphous Hf₉₃Pb₇ oxide", "nominal_atomic_percent": {"Hf": 31.74, "O": 65.87, "Pb": 2.39}, "how_its_cells_were_made": "The learned potential PET-MAD-S 1.6 cooled 6 melts of about 100 atoms (starting temperature 4300 to 4500 K) at 96 to 99 K/ps, with its pressure corrected to DFT's, to 45% of their starting temperature, and then to 300 K in a few ps. VASP, in r²SCAN+rVV10 without spin, then relaxed each glass's atoms and volume at 0 K. Springs kept the hot anions from pairing. So fast a quench leaves more disorder than a real glass has, and the composition may really crystallise or unmix.", "cells": 6, "density": {"method": "The volume that VASP's r²SCAN+rVV10 gave after the learned potential's quench.", "known_error": "It was 4% from the measured density (root mean square) in 45 oxide glasses and dense films.", "g_per_cm3": 9.44}, "thermal_conductivity": {"method": "Calculated by the harmonic theory of Allen and Feldman, in r²SCAN+rVV10 without spin, by our plane-wave PAW DFT code. That relaxed each cell's atoms again at its volume, to 0.003 eV/Å, and found its force constants by perturbation theory, at 500 eV and Γ. They were interpolated to 4×4×4 wavevectors, with the long-ranged forces of the Born charges. A mode's diffusivity sums its couplings to the others by the heat flux, and we gave that sum's delta function a Gaussian's standard deviation of 1.1 meV, which is four spacings of the lower half of the modes. The modes have Bose–Einstein statistics, and the structure is frozen at every temperature. Anharmonicity, the long free paths of sound waves, any electrons' heat and a film's interfaces are left out.", "known_error": "It usually reads low, and it failed its check on films. For about 55 bulk oxide glasses at room temperature, it gave a median 0.8 of the measured value, and 0.65 to 1.1 for eight in ten. About a quarter of those were measured as diffusivities, which we multiplied by our own heat capacities. For 19 oxide and nitride films the median was 0.8 too, but that range was 0.5 to 1.6, and it predicted the changes between one laboratory's films no better than assuming none. In–Zn and In–Ga–Zn oxides read 0.45 to 0.75, and no oxide of Hf or Zr could be checked. Other temperatures are nearly unchecked, and the cold values can be much lower still, as Si₃N₄'s was at 100 K.", "numerical_tests": "In tests on three to fourteen oxide cells each, other k-points, a higher cutoff or HSE06 moved the value at 300 K by under 2%. Twice the atoms moved Al₂O₃'s by 2%, and SiO₂'s by −1 ± 8%. VASP's force constants, with our own sum, agreed within 3% in two cells.", "cautions": ["Some of these results are doubtful; see the notes after them."], "at_300_k_w_per_m_k": 0.809, "its_standard_error_over_the_cells": 0.02, "by_cell_at_300_k_w_per_m_k": {"1": 0.884, "2": 0.792, "3": 0.778, "4": 0.774, "5": 0.809, "6": 0.817}, "thermal_diffusivity_at_300_k_mm2_per_s": 0.323, "by_temperature_w_per_m_k": {"100 K": 0.398, "150 K": 0.548, "200 K": 0.664, "250 K": 0.748, "300 K": 0.809, "400 K": 0.885, "500 K": 0.927, "600 K": 0.952}, "notes_on_the_results": {"cautions": ["In cell 3, some interpolated modes away from Γ are imaginary, and are left out."]}}, "minimum_thermal_conductivity": {"method": "Cahill and Pohl's formula, for comparison, with the speeds of sound from Voigt's averages of VASP's r²SCAN+rVV10 elastic constants. For those a learned potential proposed how the ions follow a strain.", "known_error": "For about 75 oxides and nitrides, the value at 300 K was a median 1.0 times the measured one, and 0.7 to 1.6 for eight in ten. Such cells' Young's moduli average about a fifth under the measured ones, so the speeds are probably a tenth low.", "longitudinal_and_transverse_speeds_km_per_s": [4.66, 2.44], "at_300_k_w_per_m_k": 0.89, "at_high_temperature_w_per_m_k": 0.98}, "thermodynamics": {"method": "Our harmonic sums over the same r²SCAN+rVV10 modes of our DFT code, at constant volume.", "known_error": "They weren't checked against measurements. They leave out anharmonicity, expansion, the glass transition and the configurational entropy.", "heat_capacity_j_per_g_k": {"100 K": 0.116, "150 K": 0.169, "200 K": 0.211, "250 K": 0.242, "300 K": 0.265, "400 K": 0.294, "500 K": 0.31, "600 K": 0.32}, "vibrational_entropy_at_300_k_j_per_k_and_mole_of_atoms": 21.2, "zero_point_energy_mev_per_atom": 65.8}, "vibrations": {"method": "Our sums over the same harmonic r²SCAN+rVV10 modes and Allen–Feldman diffusivities of our DFT code, with the cells pooled. A participation ratio is 1 where all atoms share a mode's energy equally.", "known_error": "They weren't checked against measurements. In four cells of various glasses, VASP's wavenumbers agreed within about 5 cm⁻¹ (root mean square). So small a cell describes the lowest band poorly, and overstates a localised mode's participation ratio.", "columns": ["per cent of the modes", "their mean diffusivity in mm²/s", "per cent of the conductivity at 300 K", "their mean participation ratio at Γ", "per cent of the infrared intensity at Γ, by the Born charges of every cell"], "by_wavenumber_per_cm": {"0 to 50": [2.3, 0.681, 6.4, 0.13, 0.1], "50 to 100": [9.4, 0.405, 15.2, 0.23, 0.8], "100 to 150": [10.6, 0.367, 15.2, 0.27, 1.4], "150 to 200": [9.1, 0.31, 10.8, 0.31, 3.1], "200 to 250": [7.9, 0.235, 6.9, 0.33, 6.1], "250 to 300": [6.6, 0.264, 6.1, 0.32, 12.8], "300 to 350": [6.4, 0.301, 6.3, 0.33, 16.6], "350 to 400": [6.4, 0.32, 6.4, 0.33, 14.1], "400 to 450": [7.0, 0.324, 6.6, 0.34, 13.0], "450 to 500": [7.1, 0.313, 5.9, 0.32, 9.9], "500 to 550": [6.4, 0.292, 4.6, 0.3, 6.6], "550 to 600": [5.6, 0.279, 3.5, 0.28, 5.7], "600 to 650": [4.2, 0.278, 2.3, 0.26, 3.2], "650 to 700": [3.3, 0.284, 1.7, 0.27, 2.1], "700 to 750": [3.5, 0.243, 1.4, 0.23, 1.7], "750 to 800": [2.9, 0.163, 0.7, 0.15, 1.5], "800 to 850": [0.9, 0.073, 0.1, 0.07, 0.8], "850 to 900": [0.5, 0.051, 0.0, 0.03, 0.4]}}, "dielectric_response": {"method": "Perturbation theory in r²SCAN+rVV10 by our DFT code, on a shifted 2×2×2 mesh, with the ions' part from the harmonic modes at Γ. One soft mode can dominate that part in a cell, so these are medians over every cell.", "known_error": "These weren't themselves checked against measurements. In 356 oxide cells both constants were a median 2% above those of a method in VASP, whose static constant erred by about 25% against measured oxides. That one was 1.6 to 1.8 times too high for five of nine films with much La or Zr, and only 0.4 to 0.6 of the four highest measured constants, those of Nb₂O₅, SrTa₂O₆, LaLuO₃ and a bismuth borate.", "electronic_dielectric_constant": 4.48, "static_dielectric_constant": 20.0, "mean_born_charges_e": {"Hf": 5.0, "O": -2.53, "Pb": 3.27}}, "run_times": ["r²SCAN+rVV10 relaxation, perturbation theory with a field and Allen–Feldman sums in our DFT code, 6 runs (99 to 100 atoms): 772 to 990 s each on 16 vCPUs (AMD EPYC)."]}